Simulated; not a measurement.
{"formula": "SrAgZn3", "space_group": "Cmcm", "property": "optical response and colour of a metal", "method": {"name": "r²SCAN", "program": "dft", "known_error": "In our tests on 21 metals, its reflectance near 633 nm missed the measured one by 4 percentage points in the median, but by 19 to 28 in copper, TiN and AuAl₂, and in an earlier test by 38 in VN."}, "notes": ["The spectrum is that of independent particles, without local fields or spin–orbit coupling. The free electrons' damping isn't calculated, but taken as 0.1 eV. The transitions between bands are smeared by 0.1 eV, and their lifetimes, which would smooth peaks and dips, are left out.", "A reflectance is a flat surface's at normal incidence, and the colour is that of its mirror reflection in daylight. They and ε are means over polarisations. The film is free-standing and has that mean ε, and the sunlight is AM1.5G. The sphere is far smaller than the wavelength, and a value for a range is a mean over photon energy.", "r²SCAN puts the filled d bands of Ag too high, so any transitions from them begin too low, in a true metal by some tenths of an eV.", "The lowest plasmon is taken as the first energy at which ε₁ rises through zero with an ε₂ under 2, or under 5 if that zero is sharp. The strongest peak of energy loss can lie far higher. Over 8 eV ε₁ often grazes zero, so the plasmon can be many eV wide, and another zero could have counted. Its energy hasn't been tested against measurement."], "structure": {"cell": {"a": 6.392, "b": 10.578, "c": 6.176}, "sites": [["Sr", "4c", 0, 0.2351, 0.25], ["Ag", "4c", 0, 0.8964, 0.25], ["Zn", "4c", 0, 0.647, 0.25], ["Zn", "8e", 0.2924, 0, 0]], "relaxed_in": "r²SCAN", "starting_structure": "a calculated one from the Alexandria database"}, "values": {"unscreened_plasma_energy_of_free_electrons_eV": 4.56, "least_unscreened_plasma_energy_over_polarisations_eV": 3.7, "polarisation_of_plasmon_and_onset": "along c", "lowest_plasmon_eV": 10.22, "interband_onset_eV": null, "reflectance_percent": {"450 nm": 72, "550 nm": 73, "633 nm": 77, "650 nm": 77}, "permittivity_at_633_nm": {"ε1": -16, "ε2": 12}, "interband_ε2": {"0.5 eV": 113, "0.75 eV": 66, "1 eV": 42, "1.25 eV": 31, "1.5 eV": 24, "2 eV": 11, "3 eV": 4.4, "5 eV": 3.9}, "plasmonic_quality_−ε1/ε2_at_633_nm": 1.4, "colour_CIELAB": {"L*": 89, "a*": 0, "b*": 2, "C*": 2}, "sunlight_absorbed_by_an_opaque_piece_percent": 24, "daylight_through_a_10_nm_film_percent": 32, "width_of_hyperbolic_range_eV": 0.0, "absorption_of_a_small_sphere_in_water_um2_per_um3": {"400 to 700 nm": 24, "700 to 1350 nm": 3.1}, "mean_interband_ε2_from_800_to_2500_nm": 48}, "ground_state": {"method": "r²SCAN", "program": "dft", "energy_above_hull_meV_per_atom": 41, "magnetic_order": "none"}, "notes_on_the_results": {"notes": ["The free electrons' plasma energy is 4.56 eV (4.6 along a, 3.7 along b and 5.2 along c). The plasmon is given for light polarised along c, where the crystal conducts best. With the transitions between bands, the lowest plasmon lies at 10.22 eV, where that polarisation's ε₁ rises through zero and ε₂, with the free electrons' part, is 0.86.", "Up to 8 eV, the mean ε₂ of the transitions between bands has a local peak of 4.7 at 4.4 eV. For light polarised along c, the ε₂ of the transitions between bands is already over 1 at 0.3 eV, the lowest energy that is looked at, so no onset is given. A clear window, in which it stays under 1 just above the plasmon, is looked for only where the plasmon lies under 5 eV.", "At 633 nm, depending on the polarisation, it reflects 81% along a, 73% along b and 77% along c, a contrast of 8 points.", "The absorption of a small sphere of it in water has no strong, clear peak between 0.5 and 5 eV, but rises to 106 μm² per μm³ by 5 eV. The sphere's plasmon needs ε₁ near −3.5 and a small ε₂.", "From 3.87 eV to 3.95 eV, ε₁ is negative for one polarisation and positive for another. But to count as hyperbolic it has to be larger in size than ε₂ in both, and no such range is 0.05 eV wide. Within that stretch it comes nearest at 3.92 eV, where ε is −2.9 + 3.2i along a, 0.03 + 5.3i along b and −2.8 + 5.2i along c."]}, "run_times": {"this_property": ["r²SCAN single point with independent-particle optics (10 atoms, 300 k-points, 150-point k-mesh for the optics, 137 bands, k·p interpolation between the k-points): 1.7 min on 4 vCPUs (AMD EPYC)."]}}